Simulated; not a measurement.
{"formula": "Sr6AgN", "space_group": "C2/m", "property": "electric field gradients and quadrupole couplings", "method": {"name": "r²SCAN+rVV10", "program": "dft", "known_error": "In our tests on 74 crystals, none a known magnet or with a U, 83 quadrupole couplings lay typically 10% from the measured ones, but small ones can be far off, and in four salts with nearly degenerate d orbitals Fe's Mössbauer splittings were mostly 1.6 to 3 times too large."}, "notes": ["The gradients are for atoms at rest. Vzz is the tensor's principal value of largest size. A coupling is the size of eQVzz/h, for the isotope's tabulated quadrupole moment Q (Stone, IAEA, INDC(NDS)-0833, 2021). A site's number counts its element's sites in the structure's order.", "The gradients are those of the magnetic state, whose order, uneven filling of the orbitals or slight distortion can give a site a gradient or an asymmetry that the structure's symmetry forbids. Where it makes a site's atoms differ, the largest is given. An NQR line leaves out the hyperfine field of that order, which would split it."], "caution": "Some of these results are doubtful; see the notes after them.", "structure": {"cell": {"a": 7.521, "b": 12.272, "c": 7.084, "beta": 105.81}, "sites": [["Sr", "4i", 0.2497, 0, 0.6933], ["Sr", "8j", 0.1845, 0.348, 0.7381], ["Ag", "2a", 0, 0, 0], ["N", "2d", 0, 0.5, 0.5]], "relaxed_in": "r²SCAN+rVV10", "starting_structure": "a calculated one from the Alexandria database"}, "values": {"sites": {"Sr1": {"Vzz_1e21_V_per_m2": -12.4, "asymmetry": 0.04, "isotope": "87Sr", "quadrupole_coupling_size_MHz": 91.3, "highest_NQR_line_MHz": 15.2}, "Sr2": {"Vzz_1e21_V_per_m2": -6.55, "asymmetry": 0.42, "isotope": "87Sr", "quadrupole_coupling_size_MHz": 48.3, "highest_NQR_line_MHz": 7.94}, "Ag": {"Vzz_1e21_V_per_m2": 4.36, "asymmetry": 0.4}, "N": {"Vzz_1e21_V_per_m2": -0.27, "asymmetry": 0.58, "Vzz_axis": "towards a neighbouring Sr", "isotope": "14N", "quadrupole_coupling_size_MHz": 0.133, "highest_NQR_line_MHz": 0.119}}}, "ground_state": {"method": "r²SCAN+rVV10", "program": "dft", "energy_above_hull_meV_per_atom": 65, "magnetic_order": "ferromagnetic", "kind_of_order_is_decided_in_this_method": false}, "notes_on_the_results": {"notes": ["By Löwdin's projections, N's p orbital along the axis of Vzz holds 1.42 electrons, and the two across it 1.42 each on average. These counts move charge from anions to cations, so they compare only between sites with like neighbours, and to about 0.03 electron. In our tests an imbalance of under 0.2 electron followed the gradient poorly.", "At Sr1, Sr2 and Ag, a coarser mesh of k-points may change the gradient by up to a quarter, or by 0.04 × 10²¹ V/m² where it is small.", "The remaining notes are on the crystal's structure and ground state.", "The magnetic order is undecided, since no order with opposed spins was tried. DFT often gives a metal weak moments that the real one lacks, so this one's may not be real."]}, "run_times": {"this_property": ["r²SCAN+rVV10 single point with electric field gradients, 2 runs (8 atoms, spin-polarised): 4.3 min (648 k-points) and 13 min (1,452 k-points) on 16 vCPUs (Intel Xeon).", "r²SCAN+rVV10 single point, 2 runs (8 atoms, 288 k-points, spin-polarised): 2.0 to 5.9 min each on 16 vCPUs (Intel Xeon).", "Together these used 6.8 vCPU-hours."]}}